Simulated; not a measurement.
{"formula": "Sc5ZrIr4", "space_group": "P4/mmm", "property": "orbital make-up of the electronic states", "method": {"name": "r²SCAN, with Löwdin's projections of the states", "program": "our DFT code", "known_error": "In our tests on 61 crystals, our DFT code and VASP agreed within 0.05 eV on a centre and 1 point on a share nine times in ten, but another choice of orbitals often changes a share by 10 to 60% of itself, and typically moves a centre by 0.1 eV, or by 0.3 for an early metal's d and 0.7 for a metal's p."}, "notes": ["Our DFT code projects the states on free atoms' orbitals, made orthogonal by Löwdin's method, and our own script averages over energy, so counts and shares are approximate.", "A shell's centre is the mean energy of the middle 80% of its filled states, over all its element's atoms, and its marks are the means around their 10% and 90% points. Its count includes its share of the bonds, so a formally empty shell has one too.", "Energies are from the Fermi level, and states are counted down to −12 eV, or −17 for Sc 3d and Zr 4d. A shell may have gaps between its marks, so its centre is a mean and needn't be a level. Weight in a distant band can pull a mark far out, and the centre too.", "Densities of states are of both spins, and are converged to about 5%, except beside narrow peaks and in dips. Those at the Fermi level are averaged over about 0.1 eV, so beside a steep edge they take in its tail.", "The rest of the states lies in shells that aren't named, such as most elements' outer s, or in no orbital, as between the atoms. Most metals' empty p shells aren't projected on, so their neighbours' counts and shares take in part of that weight.", "The d shell of Sc is wide enough to take in part of the neighbours' states, so its weight in the filled states and at the Fermi level can be too high.", "These states are calculated without spin–orbit coupling, which would split Ir 5d."], "structure": {"cell": {"a": 3.197, "c": 17.599}, "sites": [["Sc", "1a", 0, 0, 0], ["Sc", "2g", 0, 0, 0.1846], ["Sc", "2g", 0, 0, 0.3683], ["Zr", "1d", 0.5, 0.5, 0.5], ["Ir", "2h", 0.5, 0.5, 0.0924], ["Ir", "2h", 0.5, 0.5, 0.2776]], "relaxed_in": "r²SCAN", "starting_structure": "a calculated one from the Alexandria database"}, "values": {"filled_shells": {"Sc 3d": {"electrons_per_atom": 1.8, "centre_eV": -2.65, "lower_mark_eV": -4.7, "upper_mark_eV": -0.6}, "Zr 4d": {"electrons_per_atom": 3.3, "centre_eV": -0.96, "lower_mark_eV": -2.3, "upper_mark_eV": -0.2}, "Ir 5d": {"electrons_per_atom": 8.1, "centre_eV": -3.1, "lower_mark_eV": -4.4, "upper_mark_eV": -1.8}}, "states_at_the_fermi_level_per_eV_per_atom": 0.54, "mean_states_per_eV_per_atom_in_ranges_from_the_fermi_level": {"−1.5 to 0 eV": 0.54, "−0.3 to 0 eV": 0.52, "0 to 0.3 eV": 0.46, "0 to 1.5 eV": 0.73}, "shares_at_the_fermi_level_percent": {"Zr 4d": 34, "Sc 3d": 30, "Ir 5d": 12, "the rest": 24}, "states_at_the_fermi_level_per_eV_per_atom_of_its_element": {"Sc 3d": 0.32, "Zr 4d": 1.85, "Ir 5d": 0.17}}, "ground_state": {"method": "r²SCAN", "program": "our DFT code", "energy_above_hull_meV_per_atom": 68, "magnetic_order": "none"}, "notes_on_the_results": {"notes": ["Within 1.5 eV of the Fermi level the density of states, per eV and atom and averaged over about 0.1 eV, is highest (1.00) at +0.60 eV. Within 1.5 eV of the Fermi level it is lowest (0.41) at −0.45 eV."]}, "run_times": {"this_property": ["Our DFT code, r²SCAN single point with density of states (10 atoms, 363 k-points, 1,764-point k-mesh for the density of states): 16 s on 16 vCPUs (AMD EPYC)."]}}